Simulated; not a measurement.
{"formula": "Bi2MnGaO6", "space_group": "P1", "property": "band gap", "method": {"name": "HSE06, without phonons or spin–orbit coupling, but for the values that name the coupling", "program": "dft", "known_error": "In our tests on 44 magnetic insulators of 3d metals, HSE06 missed the measured gap, mostly an edge of absorption, by 0.7 eV on average, and was usually too wide."}, "notes": ["The least direct gap is taken within one spin.", "HSE06's band edges were sought on its k-mesh, at points where the ground state's bands lie at or near their edges, and where its own levels pointed to a narrower gap. So a place that symmetry doesn't fix is usually taken from those bands, and is only rough.", "That is with the moments along c, and is only an estimate, since a magnet's band edges may be other states in the two methods.", "Coordinates of k are in the reciprocal axes of the conventional cell.", "The remaining notes are on the crystal's structure and ground state.", "r²SCAN+U can choose the wrong magnetic order, or give one to a crystal that really has none."], "structure": {"cell": {"a": 5.39, "b": 5.477, "c": 5.622, "alpha": 118.25, "beta": 117.44, "gamma": 90.56}, "sites": [["Bi", "1a", 0, 0, 0], ["Bi", "1a", 0.4783, 0.4956, 0.9888], ["Mn", "1a", 0.7627, 0.3367, 0.5541], ["Ga", "1a", 0.273, 0.8328, 0.5583], ["O", "1a", 0.0665, 0.1557, 0.5666], ["O", "1a", 0.106, 0.6539, 0.113], ["O", "1a", 0.4462, 0.1094, 0.0482], ["O", "1a", 0.5382, 0.6084, 0.6535], ["O", "1a", 0.6004, 0.1266, 0.6665], ["O", "1a", 0.9668, 0.6432, 0.5616]], "relaxed_in": "r²SCAN+U (U = 1.7 eV on Mn)", "starting_structure": "a calculated one from the Alexandria database"}, "values": {"band_gap_eV": 2.49, "gap_type": "indirect", "valence_top_at": "Γ", "conduction_bottom_at": "near k = (0.5, 0.47, −0.24)", "least_direct_gap_eV": 2.73, "least_direct_gap_at": "near k = (0.48, 0.47, −0.23)", "band_gap_with_spin_orbit_eV": 2.47, "sizes_of_the_largest_moments_within_atomic_spheres_μB": {"Mn": 3.31}}, "ground_state": {"method": "r²SCAN+U", "program": "dft", "energy_above_hull_meV_per_atom": 48, "band_gap_eV": 1.14, "band_gap_with_spin_orbit_eV": 1.12, "magnetic_order": "ferromagnetic"}, "notes_on_the_results": {"notes": ["Both edges belong to the majority spin.", "The gap with spin–orbit coupling is HSE06's, less the 0.02 eV that the coupling takes from the gap in r²SCAN+U on this structure.", "The remaining notes are on the crystal's structure and ground state.", "The gap depends on the magnetic order: on the k-points of the final runs in r²SCAN+U, an order with opposed spins at +3.8 meV per Mn has a gap about 0.4 eV wider than the given order's."]}, "run_times": {"this_property": ["HSE06 single point with band energies (10 atoms, 4×4×4 k-mesh, bands at 2 k-points, spin-polarised): 32 s on 16 vCPUs (AMD EPYC)."]}}